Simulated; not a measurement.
{"property": "binding energies and charge levels of a defect pair", "host": "silicon", "formula": "Si", "space_group": "Fd-3m", "defect": "Pt on a site of Si next to an interstitial H", "symbol": "Pt_Si–H_i", "method": "The defects' values and the gaps are calculated by DFT, and not measured. The main ones are the hybrid HSE06's, with r²SCAN's beside them where those were obtained. The program is the DFT code, a plane-wave PAW code, at 420 eV, with one mean-value k-point in each supercell. In every functional the cell is held at r²SCAN's lattice, and the host's sites and the distances between them are r²SCAN's. At each charge r²SCAN relaxed many starts in the small cell (sites, bonds made or broken, spins and random moves), and the best of those in the main cell. HSE06 then relaxed the best few at the charges that might be stable, with further starts where a carrier might settle on one atom. In the main cell the lowest states' energies add r²SCAN's change from that k-point to a 2×2×2 mesh. Charged cells have Kumagai and Oba's correction (Phys. Rev. B 89, 195205), by our own code, with the static permittivity. Band edges are the perfect crystal's in the same functional, a hybrid's from a coarse mesh plus r²SCAN's change to a fine one, and they aren't shifted to the measured gap. As a check of the size, r²SCAN's lowest structures were relaxed again in the large cell. There is no spin–orbit coupling, dispersion term or vibrational energy. Each run's spin is collinear and fixed. Open shells with no net spin were tried only on dangling bonds in a covalent crystal, or where some moments had turned over by themselves. Holes on separate anions were mostly tried only with parallel spins, so their net spin is undecided.", "known_error": "Against 60 measured levels of pairs, most of them in Si and none a deep one in an oxide, this method's HSE06 missed by 0.09 eV on average and by at most 0.42, so close levels or spins may be in the wrong order, and 14 of the 60 came out metastable or at or beyond a band's edge. Against 18 measured binding energies HSE06 missed by 0.21 eV on average and by at most 0.74, nearly always binding too strongly. Other functionals' values weren't checked against measurements. Levels in wide-gap oxides and nitrides are probably less sure, since they move with the share of exact exchange. The large cell moved about 95% of r²SCAN's levels and bindings by 0.09 eV or less, though it tends to move a layered host's further. Searching 61 defects again, with three times the random moves, found a lower state in HSE06 for 5 of them, by 0.2 to 0.5 eV, and at 7 of 183 stable charges.", "definitions": "The two parts are nearest neighbours of their kinds of site, and an interstitial lies beside its partner or on an atom beside it. A binding energy is the separate parts' energy less the pair's, so it's positive where they attract. At a fixed charge the parts share it in the cheapest way that their counted states allow, which may leave a hole (h⁺) or an electron (e⁻) to the crystal. At a given Fermi level each has its own stable charge, and electrons come and go at that level. A neutral defect is the lowest of its neutral state and its charged ones with their carriers given to the crystal, at the band's edge or self-trapped. Each charge has the lowest sites, shape and spin that were found for it, so a level may join states on unlike sites. Levels are thermodynamic. Stable charges, structures and unlabelled values are HSE06's. A level at or just beyond an edge is of a localised state, and may lie inside the real gap, above all where HSE06's is too narrow. Another functional's values are for the same charges, from its own valence band, and may lie outside its own gap. They're left out where no such state was obtained in it, or its lowest isn't counted. A state isn't counted if a carrier has over 30% of its weight spread on the far half of the atoms, so shallow, hydrogen-like levels are missing, and such a donor or acceptor shows as charged across the gap. Nor is one in which the host breaks down at an extreme charge, by joining its anions with more holes than the parts bring or by further atoms leaving their sites, though most that have a milder charge's shape do count, as do most pairs with v_O at +2. Such states weren't searched in full. A state's energy is its cell's less the perfect cell's, with its electrons exchanged at the valence band's top and no reservoir for its atoms. Its nearest atoms are in Å from its middle. An atom's moment is the spin in its share of the cell, which can be a neighbour's dangling bond's. A small v is a vacancy.", "notes_with_values_in_HSE06_unless_they_name_another_method": ["Some of these results are doubtful; see the notes after them."], "band_gap_eV": {"HSE06": 1.14, "r2SCAN": 0.77}, "binding_energies": {"at_fixed_charge": [{"reaction": "Pt_Si(0) + H_i(+1) → Pt_Si–H_i(+1)", "binding_eV": {"HSE06": 1.21, "r2SCAN": 1.21, "r2SCAN_in_the_large_cell": 1.22}}, {"reaction": "Pt_Si(-1) + H_i(+1) → Pt_Si–H_i(0)", "binding_eV": {"HSE06": 1.72, "r2SCAN": 1.66, "r2SCAN_in_the_large_cell": 1.68}}, {"reaction": "Pt_Si(0) + H_i(-1) → Pt_Si–H_i(-1)", "binding_eV": {"HSE06": 1.8, "r2SCAN": 1.62, "r2SCAN_in_the_large_cell": 1.59}}], "by_fermi_level_in_HSE06": [{"fermi_level": "the valence band's top", "reaction": "Pt_Si(+2) + H_i(+1) + 2 e⁻ → Pt_Si–H_i(+1)", "binding_eV": {"HSE06": 0.77}}, {"fermi_level": "mid-gap", "reaction": "Pt_Si(0) + H_i(+1) + e⁻ → Pt_Si–H_i(0)", "binding_eV": {"HSE06": 1.45}}, {"fermi_level": "the conduction band's bottom", "reaction": "Pt_Si(-1) + H_i(-1) → Pt_Si–H_i(-1) + e⁻", "binding_eV": {"HSE06": 1.49}}], "between_neutral_defects_in_HSE06": {"binding_eV": {"HSE06": 1.83}, "with_their_carriers_in_the_crystal": []}}, "stable_charges_in_HSE06": [1, 0, -1], "charge_transition_levels": [{"transition": "(+1/0)", "above_valence_band_eV": {"HSE06": 0.33, "r2SCAN": 0.17, "r2SCAN_in_the_large_cell": 0.21}, "below_conduction_band_in_HSE06_eV": 0.82}, {"transition": "(0/-1)", "above_valence_band_eV": {"HSE06": 0.68, "r2SCAN": 0.53, "r2SCAN_in_the_large_cell": 0.54}, "below_conduction_band_in_HSE06_eV": 0.47}], "levels_at_or_just_beyond_an_edge_in_HSE06": [{"transition": "(-1/-2)", "above_valence_band_eV": {"HSE06": 1.24, "r2SCAN": 1.0, "r2SCAN_in_the_large_cell": 1.0}, "below_conduction_band_in_HSE06_eV": -0.09}], "parts_alone": {"Pt_Si": {"stable_charges_in_HSE06": [2, 1, 0, -1], "charge_transition_levels": [{"transition": "(+2/+1)", "above_valence_band_eV": {"HSE06": 0.05, "r2SCAN": -0.06, "r2SCAN_in_the_large_cell": -0.04}, "below_conduction_band_in_HSE06_eV": 1.09}, {"transition": "(+1/0)", "above_valence_band_eV": {"HSE06": 0.38, "r2SCAN": 0.27, "r2SCAN_in_the_large_cell": 0.26}, "below_conduction_band_in_HSE06_eV": 0.76}, {"transition": "(0/-1)", "above_valence_band_eV": {"HSE06": 0.84, "r2SCAN": 0.63, "r2SCAN_in_the_large_cell": 0.67}, "below_conduction_band_in_HSE06_eV": 0.3}]}, "H_i": {"stable_charges_in_HSE06": [1, -1], "charge_transition_levels": [{"transition": "(+1/-1)", "above_valence_band_eV": {"HSE06": 0.8, "r2SCAN": 0.56, "r2SCAN_in_the_large_cell": 0.56}, "below_conduction_band_in_HSE06_eV": 0.35}], "levels_of_metastable_charges_between": [{"transition": "(+1/0)", "above_valence_band_eV": {"HSE06": 0.95, "r2SCAN": 0.62, "r2SCAN_in_the_large_cell": 0.59}, "below_conduction_band_in_HSE06_eV": 0.2}, {"transition": "(0/-1)", "above_valence_band_eV": {"HSE06": 0.64, "r2SCAN": 0.5, "r2SCAN_in_the_large_cell": 0.52}, "below_conduction_band_in_HSE06_eV": 0.5}]}}, "states": [{"method": "HSE06, with r²SCAN's change to the finer mesh in its energy", "charge": 1, "stable_for_fermi_levels_eV": [0.0, 0.33], "net_spin_μB": 0, "structure": "One Pt lies on a 4-fold site of Si, with 1 H at 1.67 Å and 4 Si at 2.35 to 2.42 Å. One H lies between the sites, with 1 Pt at 1.67 Å and 1 Si at 1.76 Å. Those two atoms are 1.67 Å apart.", "energy_eV": {"HSE06": -11904.499}, "of_which_Kumagai_Oba_correction_eV": 0.139, "nearest_atoms": ["Pt 0.25 -0.56 0.57", "H -0.25 0.56 -0.57", "Si 1.43 0.93 -0.93", "Si 1.31 -2.04 2.04", "Si -1.26 0.69 1.95", "Si -1.26 -1.95 -0.69", "Si 0.09 2.27 -2.27", "Si -2.61 -0.59 -2.09", "Si -2.61 2.09 0.59", "Si -1.28 0.78 -3.49", "Si -1.28 3.49 -0.78"], "next_state_found": {"method": "HSE06, with r²SCAN's change to the finer mesh in its energy", "higher_by_eV": {"HSE06": 0.03}, "net_spin_μB": 0, "structure": "One Pt lies on a 4-fold site of Si, with 1 H at 1.62 Å and 4 Si at 2.39 Å. One H lies between the sites, with 1 Pt at 1.62 Å and 6 Si at 2.39 to 2.72 Å. Those two atoms are 1.62 Å apart."}}, {"method": "HSE06, with r²SCAN's change to the finer mesh in its energy", "charge": 0, "stable_for_fermi_levels_eV": [0.33, 0.68], "net_spin_μB": 1, "structure": "One H lies between the sites, with 1 Pt at 1.61 Å and 5 Si at 2.35 to 2.63 Å. One Pt lies on a 4-fold site of Si, with 1 H at 1.61 Å and 4 Si at 2.37 to 2.38 Å. Those two atoms are 1.61 Å apart. Its largest moments, in μB, are 0.20 on Pt, 0.16 on Si and 0.16 on Si.", "energy_eV": {"HSE06": -11904.171}, "of_which_Kumagai_Oba_correction_eV": 0, "nearest_atoms": ["H -0.43 -0.52 0.44", "Pt 0.43 0.52 -0.44", "Si 1.83 -0.72 1.03", "Si -1.04 -0.71 -1.83", "Si -0.90 1.96 0.89", "Si 1.75 2.00 -1.76", "Si 0.47 -2.11 2.32", "Si -2.33 -2.11 -0.47", "Si -2.27 0.63 2.27", "Si -0.91 -3.42 0.91", "Si -0.91 -0.73 3.64", "Si -3.65 -0.73 0.91"]}, {"method": "HSE06, with r²SCAN's change to the finer mesh in its energy", "charge": -1, "stable_for_fermi_levels_eV": [0.68, 1.14], "net_spin_μB": 0, "structure": "One Pt lies on a 4-fold site of Si, with 1 H at 1.61 Å and 4 Si at 2.34 to 2.38 Å. One H lies between the sites, with 1 Pt at 1.61 Å and 6 Si at 2.36 to 2.75 Å. Those two atoms are 1.61 Å apart.", "energy_eV": {"HSE06": -11903.493}, "of_which_Kumagai_Oba_correction_eV": 0.055, "nearest_atoms": ["Pt -0.49 -0.48 -0.41", "H 0.49 0.48 0.41", "Si 0.60 -1.92 1.07", "Si -1.94 0.62 1.05", "Si 0.79 0.83 -1.90", "Si -1.92 -1.88 -1.71", "Si 2.12 2.15 -0.49", "Si 2.08 -0.62 2.34", "Si -0.64 2.10 2.33", "Si 3.41 0.76 0.93", "Si 0.73 3.44 0.93"], "next_state_found": {"method": "HSE06, with r²SCAN's change to the finer mesh in its energy", "higher_by_eV": {"HSE06": 0.04}, "net_spin_μB": 2, "structure": "One Pt lies on a 4-fold site of Si, with 1 H at 1.61 Å and 4 Si at 2.35 to 2.38 Å. One H lies between the sites, with 1 Pt at 1.61 Å and 6 Si at 2.44 to 2.67 Å. Those two atoms are 1.61 Å apart. Its largest moments, in μB, are 0.44 on Pt, 0.22 on Si, 0.22 on Si and 0.22 on Si."}}, {"method": "HSE06, with r²SCAN's change to the finer mesh in its energy", "charge": -2, "stable_for_fermi_levels_eV": null, "net_spin_μB": 1, "structure": "One Pt lies on a 4-fold site of Si, with 1 H at 1.61 Å and 4 Si at 2.33 to 2.36 Å. One H lies between the sites, with 1 Pt at 1.61 Å and 6 Si at 2.43 to 2.72 Å. Those two atoms are 1.61 Å apart. Its largest moments, in μB, are 0.23 on Pt, 0.17 on Si and 0.12 on Si.", "energy_eV": {"HSE06": -11902.256}, "of_which_Kumagai_Oba_correction_eV": 0.308}], "search": {"charges_tried": [-3, -2, -1, 0, 1, 2, 3], "r2SCAN_relaxations_in_the_small_cell": 410, "r2SCAN_relaxations_in_the_main_cell": 30, "HSE06_relaxations": 8}, "host_crystal": {"lattice": "relaxed in r²SCAN", "primitive_cell_Å": ["0.0000 2.7221 -2.7221", "-2.7221 -2.7221 0.0000", "0.0000 2.7221 2.7221"], "atoms_Å": ["Si -2.0415 0.6805 -2.0416", "Si -0.6805 2.0416 2.0416"], "static_permittivity_in_r2SCAN_xx_yy_zz": [11.7, 11.7, 11.7], "supercells": {"small": {"atoms": 64, "nearest_image_Å": 10.9}, "main": {"atoms": 216, "nearest_image_Å": 16.3, "matrix": [[-3, -6, -3], [-3, 0, 3], [-3, 0, -3]], "k_point": [0.23, -0.23, -0.25]}, "large": {"atoms": 512, "nearest_image_Å": 21.8}}}, "notes_on_the_results": {"notes_with_values_in_HSE06_unless_they_name_another_method": ["Pt_Si–H_i(-1) has another spin within 0.1 eV, so its spin is undecided.", "Pt_Si(0) has another spin within 0.1 eV, so its spin is undecided.", "Pt_Si(-1) has another spin within 0.1 eV, so its spin is undecided."]}, "run_times": ["search of many r²SCAN relaxations, four at a time, in the small cell, 11 runs (64 to 65 atoms): 618 to 1,046 s each on 16 vCPUs (AMD EPYC).", "r²SCAN relaxation, in the main cell, 31 runs: 70 to 442 s each on 8 vCPUs (AMD EPYC).", "HSE06 band edges, in the primitive cell (2 atoms): 7 s on 32 vCPUs (AMD EPYC).", "r²SCAN band edges, in the primitive cell, 2 runs (2 atoms): 6 to 14 s each on 32 vCPUs (AMD EPYC).", "HSE06 relaxation, in the main cell, 9 runs: 7 to 40 s each on one H100.", "r²SCAN single point, in the main cell on 2×2×2 k-points, 16 runs: 87 to 317 s each on 16 vCPUs (AMD EPYC).", "r²SCAN single point, in the main cell, 6 runs: 72 to 163 s each on 8 vCPUs (AMD EPYC).", "r²SCAN relaxation, in the large cell: 113 s on 32 vCPUs (AMD EPYC).", "r²SCAN relaxation, in the large cell, 4 runs: 10 to 30 s each on one H100."]}